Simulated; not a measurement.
{"formula": "CaFe6Ge6", "space_group": "Immm", "property": "electric field gradients and quadrupole couplings", "method": {"name": "r²SCAN", "program": "dft", "known_error": "In our tests on 74 crystals, none a known magnet or with a U, 83 quadrupole couplings lay typically 10% from the measured ones, but small ones can be far off, and in four salts with nearly degenerate d orbitals Fe's Mössbauer splittings were mostly 1.6 to 3 times too large."}, "notes": ["The gradients are for atoms at rest. Vzz is the tensor's principal value of largest size. A coupling is the size of eQVzz/h, for the isotope's tabulated quadrupole moment Q (Stone, IAEA, INDC(NDS)-0833, 2021). A site's number counts its element's sites in the structure's order.", "The gradients are those of the magnetic state, whose order, uneven filling of the orbitals or slight distortion can give a site a gradient or an asymmetry that the structure's symmetry forbids. Where it makes a site's atoms differ, the largest is given. An NQR line leaves out the hyperfine field of that order, which would split it.", "The remaining notes are on the crystal's structure and ground state.", "r²SCAN puts the magnetic metals Cr, Fe and Co too low in energy beside many of their compounds, so one that has been made can seem unstable, most of all where that element is among its competing phases.", "r²SCAN can give a metal moments that are too large, or that the real one lacks, and can choose the wrong order."], "caution": "Some of these results are doubtful; see the notes after them.", "values": {"sites": {"Ca": {"Vzz_1e21_V_per_m2": -0.44, "asymmetry": 0.67, "Vzz_axis": "along b (towards a neighbouring Ge)", "isotope": "43Ca", "quadrupole_coupling_size_MHz": 0.432, "highest_NQR_line_MHz": 0.088}, "Fe1": {"Vzz_1e21_V_per_m2": -3.46, "asymmetry": 0.78}, "Fe2": {"Vzz_1e21_V_per_m2": -3.14, "asymmetry": 0.97}, "Ge1": {"Vzz_1e21_V_per_m2": -4.35, "asymmetry": 0.02, "isotope": "73Ge", "quadrupole_coupling_size_MHz": 20.6, "highest_NQR_line_MHz": 3.44}, "Ge2": {"Vzz_1e21_V_per_m2": -14.6, "asymmetry": 0.55, "isotope": "73Ge", "quadrupole_coupling_size_MHz": 69.3, "highest_NQR_line_MHz": 11.3}, "Ge3": {"Vzz_1e21_V_per_m2": -12.4, "asymmetry": 0.68, "isotope": "73Ge", "quadrupole_coupling_size_MHz": 58.5, "highest_NQR_line_MHz": 9.38}}}, "structure": {"cell": {"a": 5.121, "b": 8.17, "c": 8.846}, "sites": [["Ca", "2a", 0, 0, 0], ["Fe", "4h", 0, 0.2473, 0.5], ["Fe", "8k", 0.25, 0.25, 0.25], ["Ge", "4g", 0, 0.3468, 0], ["Ge", "4i", 0, 0, 0.3345], ["Ge", "4j", 0.5, 0, 0.1663]], "relaxed_in": "r²SCAN", "starting_structure": "a calculated one from the Alexandria database"}, "ground_state": {"method": "r²SCAN", "program": "dft", "energy_above_hull_meV_per_atom": 25, "magnetic_order": "antiferromagnetic"}, "notes_on_the_results": {"notes": ["At Fe1, Fe2, Ge1, Ge2 and Ge3, a coarser mesh of k-points may change the gradient by up to a quarter, or by 0.04 × 10²¹ V/m² where it is small.", "Where the asymmetry is near 1, Vzz's sign and axis say little."]}, "run_times": {"this_property": ["r²SCAN single point with electric field gradients, 2 runs (26 atoms, spin-polarised): 24 s (144 k-points) and 38 s (280 k-points) on 16 vCPUs (AMD EPYC)."]}}